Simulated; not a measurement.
{"material": "amorphous SiO₂/largely crystalline HfO₂ with an oxide layer of 50% Ba and 50% La", "family": "dipole layers between amorphous silica and largely crystalline hafnia", "design": {"dopant": "Ba", "codopant": "La", "share": 50}, "added_cations_1e14_per_cm2": {"Ba": 3.63, "La": 3.63}, "method": "Learned potentials made this structure. NEP89 quenched the two films, and PET-MAD relaxed them, and then, with every mass set to 25 u, melted the middle of the stack at 5000 K, held it at 3200 K for 4.5 ps, cooled it to 1400 K in 9 ps and then to 100 K, and relaxed it. r²SCAN at 500 eV (PAW, Γ point, dipole correction) then relaxed it for up to 12 steps, towards 0.12 eV/Å. Atoms tagged 0 stayed where the potentials put them, and those tagged 2 moved as one body. The undoped stacks' and crystalline oxides' values were calculated beforehand in the DFT code, with the same PAW files. A threshold shift is the vacuum step of a blank, which is the same stack with a layer of HfO₂, less this stack's.", "check_against_measurements": "This method missed its check: for six elements, differences between mean shifts were 0.32 V off, where 0.25 was allowed and predicting no change gives 0.44. That supports a large change's direction, and not its size. The other quantities are unchecked. No measured shift was compared for Ba.", "limits": "There is no silicon channel, gate metal or fixed charge, and the layer was put at the interface by hand. The potentials have no explicit long-range electrostatics. PET-MAD's energies favour large dipoles more than r²SCAN's do, so it probably exaggerates differences between layers. The slab's free faces can set its gap. The melt's height is fixed by an assumed volume for each oxide, which the added thickness mostly repeats.", "note": "This is one small glass. Its step scatters from glass to glass by 0.6 to 1.2 V, depending on the layer, so only the mean of many is a prediction. A state's shares are as the DFT code divides it among the atoms, and another division would give other shares.", "zero_of_the_shifts": "The blank only adds HfO₂ to HfO₂, which should shift nothing, yet its vacuum step lies 0.26 ± 0.05 V from that of the stack with no layer, for an unknown cause. So the zero of these shifts is unsure by about that much, and those from the blank were mostly more negative than the measured ones.", "threshold_shift_of_all_cells_V": {"mean": -1.017, "standard_error": 0.071, "cells": 128, "mean_from_the_stack_with_no_layer": -0.752}, "r2SCAN": {"vacuum_step_hafnia_less_silica_eV": -0.96, "slab_gap_eV": 4.119, "highest_filled_state_shares": {"Si": 0.0, "O": 0.88, "Hf": 0.02, "La": 0.07, "Ba": 0.03}, "lowest_empty_state_shares": {"Si": 0.0, "O": 0.39, "Hf": 0.61, "La": 0.0, "Ba": 0.0}, "threshold_shift_V": -0.288, "largest_force_left_eV_per_angstrom": 0.08, "dopants": {"Ba": {"effective_coordination_number": 5.33, "oxygen_bond_angstrom": 2.691, "share_of_its_oxygens_on_Si": 0.42, "share_of_its_oxygens_on_Hf": 0.47}, "La": {"effective_coordination_number": 5.04, "oxygen_bond_angstrom": 2.413, "share_of_its_oxygens_on_Si": 0.59, "share_of_its_oxygens_on_Hf": 0.29}}, "Si_O_Si_bridges": 44, "oxygens_on_one_Si": 8, "O_O_bonds": 0}, "structure_from_the_learned_potentials": {"cell_angstrom": [10.5, 10.5, 30.0], "elements": "Si O O O O O O Si O Si O O Si O Si Si O O O O O O O Si O Si Si Si O Si O O Si O Si O O O Si Si O O O O O O Si Si O O O O O O Si Si O O O O O Si Si O O O O Si O Si O Si Hf O O Hf O O Hf Hf Hf O O Hf O O Hf O O O O O O Hf Hf O O Hf O O O O O O O O Hf O O Hf O O Hf Hf O O Hf O O O O O O Hf O Hf O O O Hf O O O Hf Hf Hf Hf O O O O O Hf Hf O O O La O La La O O La Ba Ba Ba O O O Ba O", "tags": "111010101010111010011001010101100011111010010110000111001101001101000001211112221112221121212212111211121112221221221211222121111212212121212222111111111111111111", "positions_angstrom": [[8.5, 2.722, 11.385], [1.967, 10.183, 11.3], [1.765, 4.739, 11.417], [4.388, 4.452, 6.329], [4.054, 8.931, 10.326], [7.135, 4.186, 6.262], [1.841, 2.198, 12.216], [8.097, 5.47, 6.638], [8.542, 1.13, 11.329], [2.338, 1.19, 6.074], [6.009, 1.374, 10.099], [5.652, 2.505, 7.707], [5.372, 8.04, 9.889], [7.679, 6.302, 10.34], [10.036, 6.379, 13.578], [0.326, 8.301, 8.699], [6.566, 8.99, 10.304], [5.387, 7.601, 8.307], [7.51, 8.94, 7.24], [5.449, 7.974, 13.23], [3.678, 5.947, 12.887], [2.685, 3.723, 8.041], [7.8, 0.941, 7.831], [1.038, 3.281, 11.284], [9.202, 10.196, 5.685], [4.701, 1.986, 10.892], [0.176, 9.542, 6.016], [2.172, 6.039, 12.336], [9.549, 5.746, 5.937], [2.576, 0.753, 12.423], [8.364, 8.494, 12.024], [5.148, 8.707, 6.045], [6.307, 1.23, 8.478], [0.181, 9.492, 7.63], [2.52, 8.768, 10.669], [7.614, 3.158, 12.71], [9.717, 8.095, 9.865], [6.148, 5.378, 12.993], [7.426, 4.993, 9.383], [5.132, 10.328, 6.301], [9.717, 6.389, 11.962], [1.743, 5.409, 6.101], [5.978, 4.854, 8.543], [2.059, 7.529, 11.627], [0.517, 6.892, 7.908], [3.52, 2.071, 9.809], [6.121, 3.742, 13.066], [0.481, 6.482, 6.334], [0.49, 7.967, 5.549], [2.345, 2.781, 5.616], [3.814, 0.568, 5.756], [5.145, 6.716, 10.85], [1.762, 8.612, 9.298], [9.995, 3.332, 11.752], [2.765, 4.144, 6.471], [6.256, 7.944, 6.976], [7.828, 3.614, 10.158], [3.951, 0.433, 17.301], [8.501, 5.274, 8.213], [4.187, 0.899, 12.044], [6.557, 0.323, 5.639], [7.849, 10.387, 6.569], [5.15, 6.586, 12.482], [9.939, 7.878, 14.253], [1.267, 0.123, 5.444], [1.031, 2.679, 9.768], [5.297, 0.058, 7.927], [2.272, 2.344, 8.787], [1.971, 1.234, 7.657], [5.749, 4.013, 7.153], [7.004, 6.656, 6.358], [8.776, 7.321, 10.989], [9.981, 2.172, 24.121], [7.182, 0.44, 20.885], [7.189, 3.914, 20.858], [0.437, 5.637, 20.403], [1.895, 0.366, 20.889], [3.583, 3.921, 24.547], [2.14, 7.42, 23.026], [4.731, 5.669, 24.114], [3.187, 4.021, 19.06], [7.023, 9.269, 18.84], [8.002, 3.826, 16.993], [9.979, 5.672, 24.129], [5.981, 5.67, 22.529], [6.023, 0.419, 24.495], [0.573, 2.184, 20.366], [1.906, 3.965, 20.886], [8.831, 7.423, 24.556], [4.638, 3.742, 20.466], [8.834, 0.428, 24.555], [4.196, 8.82, 19.457], [8.832, 3.92, 24.551], [4.729, 9.167, 24.119], [0.4, 9.156, 20.389], [0.73, 9.165, 22.544], [7.036, 5.611, 18.894], [8.448, 3.888, 18.932], [7.005, 2.126, 18.864], [0.774, 3.923, 24.494], [6.797, 7.438, 20.774], [2.127, 0.106, 13.794], [9.892, 3.891, 20.569], [3.258, 9.168, 22.732], [9.895, 0.447, 20.544], [4.264, 5.984, 19.323], [2.875, 7.402, 18.859], [8.51, 2.173, 22.732], [0.774, 0.422, 24.494], [7.396, 7.422, 23.022], [6.014, 10.345, 15.067], [3.582, 7.42, 24.546], [9.981, 9.171, 24.131], [5.837, 5.516, 20.44], [8.509, 9.174, 22.745], [3.255, 5.67, 22.73], [8.478, 0.467, 18.968], [0.737, 2.171, 22.538], [4.672, 0.66, 20.231], [8.836, 0.155, 14.022], [0.729, 5.674, 22.542], [3.261, 2.169, 22.737], [6.023, 3.926, 24.494], [5.92, 2.189, 20.504], [3.583, 0.418, 24.55], [5.85, 9.34, 20.405], [1.74, 5.528, 18.756], [2.837, 7.387, 16.929], [1.829, 7.384, 20.789], [7.397, 0.423, 23.027], [8.169, 7.339, 17.029], [8.508, 5.673, 22.741], [6.022, 7.416, 24.49], [8.292, 7.442, 19.018], [7.394, 3.923, 23.022], [3.062, 0.236, 19.053], [4.729, 2.17, 24.126], [9.746, 7.406, 20.594], [5.983, 2.176, 22.544], [9.579, 5.675, 18.772], [0.773, 7.422, 24.504], [5.984, 9.166, 22.537], [2.145, 3.92, 23.021], [2.146, 0.419, 23.023], [4.43, 3.583, 17.596], [5.845, 3.243, 14.564], [1.187, 6.072, 13.615], [5.75, 1.719, 16.611], [8.127, 0.642, 16.965], [7.94, 9.292, 15.728], [6.702, 10.081, 12.289], [9.693, 2.191, 18.745], [5.153, 3.248, 11.792], [10.263, 9.736, 12.773], [9.057, 2.702, 15.053], [0.263, 6.423, 16.574], [6.184, 5.433, 16.39], [1.702, 9.217, 18.802], [9.394, 5.274, 14.521], [2.166, 2.167, 18.977], [3.721, 9.149, 15.278], [9.53, 9.152, 18.759]]}, "structure_after_r2SCAN": {"cell_angstrom": [10.5, 10.5, 30.0], "elements": "Si O O O O O O Si O Si O O Si O Si Si O O O O O O O Si O Si Si Si O Si O O Si O Si O O O Si Si O O O O O O Si Si O O O O O O Si Si O O O O O Si Si O O O O Si O Si O Si Hf O O Hf O O Hf Hf Hf O O Hf O O Hf O O O O O O Hf Hf O O Hf O O O O O O O O Hf O O Hf O O Hf Hf O O Hf O O O O O O Hf O Hf O O O Hf O O O Hf Hf Hf Hf O O O O O Hf Hf O O O La O La La O O La Ba Ba Ba O O O Ba O", "tags": "111010101010111010011001010101100011111010010110000111001101001101000001211112221112221121212212111211121112221221221211222121111212212121212222111111111111111111", "positions_angstrom": [[8.54, 2.711, 11.318], [2.007, 10.231, 11.224], [1.792, 4.775, 11.282], [4.388, 4.452, 6.329], [4.088, 8.977, 10.296], [7.135, 4.186, 6.262], [1.858, 2.259, 12.165], [8.097, 5.47, 6.638], [8.65, 1.132, 11.201], [2.338, 1.19, 6.074], [6.015, 1.368, 10.096], [5.652, 2.505, 7.707], [5.392, 8.058, 9.874], [7.651, 6.304, 10.316], [10.062, 6.365, 13.418], [0.326, 8.301, 8.699], [6.606, 8.983, 10.261], [5.387, 7.601, 8.307], [7.51, 8.94, 7.24], [5.455, 7.924, 13.172], [3.716, 5.877, 12.823], [2.685, 3.723, 8.041], [7.8, 0.941, 7.831], [1.039, 3.327, 11.227], [9.202, 10.196, 5.685], [4.695, 1.989, 10.852], [0.176, 9.542, 6.016], [2.217, 6.028, 12.261], [9.549, 5.746, 5.937], [2.567, 0.805, 12.37], [8.334, 8.451, 12.019], [5.148, 8.707, 6.045], [6.307, 1.23, 8.478], [0.181, 9.492, 7.63], [2.56, 8.792, 10.643], [7.588, 3.059, 12.627], [9.678, 8.154, 9.829], [6.216, 5.365, 12.869], [7.421, 4.992, 9.372], [5.132, 10.328, 6.301], [9.775, 6.402, 11.806], [1.743, 5.409, 6.101], [5.978, 4.854, 8.543], [2.14, 7.569, 11.643], [0.517, 6.892, 7.908], [3.517, 2.038, 9.779], [6.12, 3.734, 12.927], [0.481, 6.482, 6.334], [0.49, 7.967, 5.549], [2.345, 2.781, 5.616], [3.814, 0.568, 5.756], [5.118, 6.715, 10.786], [1.766, 8.579, 9.301], [10.004, 3.38, 11.726], [2.765, 4.144, 6.471], [6.256, 7.944, 6.976], [7.842, 3.606, 10.115], [3.938, 0.38, 16.967], [8.501, 5.274, 8.213], [4.19, 0.943, 12.04], [6.557, 0.323, 5.639], [7.849, 10.387, 6.569], [5.169, 6.553, 12.405], [10.033, 7.869, 14.087], [1.267, 0.123, 5.444], [1.01, 2.674, 9.735], [5.297, 0.058, 7.927], [2.272, 2.344, 8.787], [1.971, 1.234, 7.657], [5.749, 4.013, 7.153], [7.004, 6.656, 6.358], [8.746, 7.336, 10.935], [9.935, 2.136, 23.777], [7.149, 0.406, 20.543], [7.146, 3.877, 20.527], [0.402, 5.598, 20.077], [1.866, 0.324, 20.538], [3.537, 3.885, 24.204], [2.095, 7.384, 22.682], [4.686, 5.633, 23.77], [3.159, 3.992, 18.727], [6.977, 9.248, 18.476], [7.968, 3.792, 16.691], [9.933, 5.635, 23.785], [5.935, 5.634, 22.185], [5.977, 0.383, 24.151], [0.554, 2.155, 20.021], [1.865, 3.926, 20.546], [8.786, 7.387, 24.212], [4.6, 3.7, 20.128], [8.789, 0.392, 24.212], [4.16, 8.784, 19.134], [8.786, 3.884, 24.207], [4.684, 9.131, 23.775], [0.376, 9.126, 20.045], [0.685, 9.129, 22.2], [6.992, 5.568, 18.568], [8.399, 3.855, 18.622], [6.986, 2.107, 18.553], [0.728, 3.887, 24.15], [6.768, 7.406, 20.424], [2.081, 0.144, 13.718], [9.854, 3.852, 20.244], [3.213, 9.132, 22.388], [9.869, 0.418, 20.215], [4.219, 5.946, 19.025], [2.855, 7.364, 18.544], [8.464, 2.137, 22.388], [0.729, 0.386, 24.15], [7.35, 7.386, 22.678], [6.071, 10.326, 14.71], [3.537, 7.384, 24.202], [9.936, 9.135, 23.787], [5.798, 5.475, 20.108], [8.463, 9.138, 22.401], [3.209, 5.634, 22.386], [8.451, 0.448, 18.672], [0.692, 2.134, 22.194], [4.652, 0.627, 19.851], [8.867, 0.163, 13.838], [0.683, 5.638, 22.198], [3.216, 2.133, 22.393], [5.978, 3.89, 24.15], [5.873, 2.157, 20.174], [3.538, 0.382, 24.206], [5.82, 9.312, 20.051], [1.703, 5.494, 18.432], [2.877, 7.318, 16.618], [1.794, 7.356, 20.455], [7.351, 0.387, 22.684], [8.12, 7.277, 16.735], [8.462, 5.637, 22.397], [5.977, 7.38, 24.146], [8.253, 7.397, 18.719], [7.348, 3.887, 22.678], [3.031, 0.198, 18.7], [4.684, 2.134, 23.782], [9.714, 7.385, 20.27], [5.938, 2.14, 22.2], [9.533, 5.649, 18.474], [0.727, 7.386, 24.16], [5.938, 9.13, 22.193], [2.099, 3.883, 22.677], [2.1, 0.383, 22.679], [4.4, 3.547, 17.288], [5.734, 3.244, 14.39], [1.2, 5.993, 13.506], [5.744, 1.71, 16.306], [8.13, 0.662, 16.676], [7.988, 9.261, 15.539], [6.727, 10.134, 12.28], [9.681, 2.167, 18.412], [5.135, 3.305, 11.662], [10.271, 9.739, 12.572], [9.237, 2.64, 14.924], [0.284, 6.404, 16.324], [6.181, 5.448, 16.053], [1.665, 9.174, 18.441], [9.371, 5.269, 14.331], [2.138, 2.132, 18.63], [3.742, 9.09, 15.023], [9.488, 9.121, 18.419]]}, "run_times": ["melt and quench of 2 cells with the learned potential PET-MAD, 64 runs (162 atoms): 1,986 to 5,332 s each on 4 vCPUs (AMD EPYC, Intel Xeon).", "r²SCAN relaxation, 128 runs (162 atoms): 138 to 1,000 s each on 16 vCPUs (AMD EPYC, Intel Xeon).", "HSE06 single point, 4 runs (162 atoms): 457 to 751 s each on 16 vCPUs (AMD EPYC)."]}